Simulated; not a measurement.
{"material": "amorphous SiO₂/largely crystalline HfO₂ with an oxide layer of 75% Yb and 25% Mg", "family": "dipole layers between amorphous silica and largely crystalline hafnia", "design": {"dopant": "Mg", "codopant": "Yb", "share": 75}, "added_cations_1e14_per_cm2": {"Mg": 1.81, "Yb": 5.44}, "method": "Learned potentials made this structure. NEP89 quenched the two films, and PET-MAD relaxed them, and then, with every mass set to 25 u, melted the middle of the stack at 5000 K, held it at 3200 K for 4.5 ps, cooled it to 1400 K in 9 ps and then to 100 K, and relaxed it. r²SCAN in VASP at 420 eV (PAW, Γ point, dipole correction) then relaxed it for up to 12 steps, towards 0.12 eV/Å. Atoms tagged 0 stayed where the potentials put them, and those tagged 2 moved as one body. A threshold shift is the vacuum step of a blank, which is the same stack with a layer of HfO₂, less this stack's. The learned potential is poor for open 4f shells, so it melted Lu in place of Yb, and only the DFT relaxation tells the two apart. There Yb is trivalent, with its 4f electrons held in the core, so their levels are left out of the gap. Our DFT code has no PAW file of Eu, Gd or Yb with 4f in the core, so VASP calculated these cells. The undoped ones are our DFT code's.", "check_against_measurements": "This method missed its check: for six elements, differences between mean shifts were 0.32 V off, where 0.25 was allowed and predicting no change gives 0.44. That supports a large change's direction, and not its size. The other quantities are unchecked. No measured shift was compared for Yb.", "limits": "There is no silicon channel, gate metal or fixed charge, and the layer was put at the interface by hand. The potentials have no explicit long-range electrostatics. PET-MAD's energies favour large dipoles more than r²SCAN's do, so it probably exaggerates differences between layers. The slab's free faces can set its gap. The melt's height is fixed by an assumed volume for each oxide, which the added thickness mostly repeats.", "note": "This is one small glass. Its step scatters from glass to glass by 0.6 to 1.2 V, depending on the layer, so only the mean of many is a prediction. A state's shares are of its weight inside VASP's PAW spheres, and another division would give other shares.", "zero_of_the_shifts": "The blank only adds HfO₂ to HfO₂, which should shift nothing, yet its vacuum step lies 0.26 ± 0.05 V from that of the stack with no layer, for an unknown cause. So the zero of these shifts is unsure by about that much, and those from the blank were mostly more negative than the measured ones.", "threshold_shift_of_all_cells_V": {"mean": -0.277, "standard_error": 0.067, "cells": 126, "mean_from_the_stack_with_no_layer": -0.003}, "r2SCAN": {"vacuum_step_hafnia_less_silica_eV": -1.53, "slab_gap_eV": 4.226, "highest_filled_state_shares": {"O": 0.97, "Si": 0.01, "Hf": 0.0, "Yb": 0.01, "Mg": 0.01}, "lowest_empty_state_shares": {"O": 0.14, "Si": 0.0, "Hf": 0.85, "Yb": 0.0, "Mg": 0.0}, "threshold_shift_V": 0.579, "largest_force_left_eV_per_angstrom": 0.067, "dopants": {"Mg": {"effective_coordination_number": 3.9, "oxygen_bond_angstrom": 1.992, "share_of_its_oxygens_on_Si": 0.43, "share_of_its_oxygens_on_Hf": 0.57}, "Yb": {"effective_coordination_number": 5.13, "oxygen_bond_angstrom": 2.203, "share_of_its_oxygens_on_Si": 0.43, "share_of_its_oxygens_on_Hf": 0.57}}, "Si_O_Si_bridges": 40, "oxygens_on_one_Si": 16, "O_O_bonds": 0}, "structure_from_the_learned_potentials": {"cell_angstrom": [10.5, 10.5, 29.0], "elements": "O O O O Si O O Si O O O Si O O Si O O Si O O O O O O O O O O Si O Si O Si O O Si O Si O O O O Si O Si O O Si O O Si Si Si O O Si O O O O O Si Si O Si Si O Si Si Si O O O O O O O O O O Hf Hf Hf Hf Hf O Hf O O Hf Hf O O O O O O O O Hf O O O Hf Hf O Hf O O Hf Hf O Hf O O Hf O O O O O O Hf O O Hf Hf Hf O O Hf Hf Hf O Hf O O O O O O O O O Yb O O O O O Yb O O O Yb O O Yb Yb Mg Mg Yb O", "tags": "0100001010110000100011001011011001110111011010101010100011111110001101102121212122212111221212222211221212211112222121111221121121112222111112211111111111111111111", "positions_angstrom": [[1.927, 1.31, 7.804], [3.789, 8.814, 12.649], [3.949, 4.829, 6.033], [0.362, 1.265, 5.683], [1.901, 1.433, 6.171], [4.692, 8.739, 5.548], [2.824, 4.716, 13.64], [2.369, 4.428, 6.162], [0.354, 4.98, 14.515], [0.579, 6.617, 7.606], [0.46, 9.3, 11.881], [4.591, 6.974, 19.935], [9.398, 4.539, 7.384], [5.057, 4.369, 8.233], [8.849, 8.543, 6.228], [2.846, 0.21, 5.656], [6.078, 1.053, 12.083], [0.757, 1.27, 8.92], [10.086, 7.746, 5.507], [2.122, 8.178, 6.028], [7.763, 6.491, 14.663], [6.786, 7.056, 12.087], [7.41, 8.107, 5.595], [7.438, 3.297, 8.609], [5.254, 2.651, 10.227], [5.612, 6.641, 6.842], [4.91, 8.127, 9.962], [2.467, 8.265, 10.467], [5.364, 5.053, 6.802], [5.456, 5.552, 19.784], [5.84, 1.71, 13.572], [6.166, 9.104, 7.667], [8.04, 3.655, 7.132], [0.655, 4.093, 12.092], [0.21, 4.934, 9.704], [8.999, 7.968, 9.415], [9.86, 1.13, 8.116], [1.276, 4.064, 13.58], [5.263, 3.247, 13.428], [0.697, 2.419, 10.009], [2.357, 2.89, 5.609], [8.576, 9.04, 10.6], [7.37, 5.964, 10.987], [6.804, 4.389, 6.321], [1.135, 3.884, 10.573], [1.598, 4.3, 7.618], [4.218, 8.367, 15.798], [5.981, 8.136, 6.359], [3.534, 1.101, 11.559], [1.528, 5.65, 5.408], [4.959, 1.122, 10.864], [9.491, 1.085, 6.528], [6.049, 3.721, 9.328], [8.904, 10.156, 6.077], [3.611, 9.394, 7.854], [0.962, 7.053, 6.089], [2.704, 4.094, 10.492], [0.069, 7.831, 9.749], [8.103, 6.616, 9.705], [1.015, 10.329, 9.598], [6.242, 4.89, 10.502], [9.336, 9.153, 12.09], [3.856, 7.96, 11.234], [8.875, 8.168, 7.802], [4.966, 9.235, 8.746], [0.256, 5.11, 8.122], [3.928, 6.474, 11.872], [8.059, 6.646, 13.104], [3.306, 9.262, 6.255], [1.04, 8.954, 10.399], [5.213, 0.121, 9.605], [8.444, 2.309, 6.308], [2.579, 6.566, 23.53], [2.579, 10.478, 19.983], [2.575, 1.317, 23.533], [2.43, 3.031, 16.399], [6.077, 9.006, 23.589], [6.111, 0.112, 19.94], [4.324, 1.356, 21.579], [5.833, 8.003, 19.896], [9.578, 5.195, 22.059], [4.327, 2.61, 23.163], [0.828, 7.858, 23.16], [6.046, 4.208, 18.175], [7.826, 7.859, 23.16], [1.08, 8.295, 18.078], [9.541, 4.371, 18.396], [0.979, 0.323, 17.594], [7.826, 1.359, 21.578], [0.827, 2.608, 23.161], [1.082, 1.253, 19.439], [2.578, 9.007, 23.592], [0.507, 2.998, 18.634], [0.829, 4.08, 21.772], [0.823, 1.358, 21.577], [2.578, 3.758, 23.59], [9.576, 6.563, 23.531], [7.824, 6.609, 21.576], [6.258, 3.783, 16.243], [2.472, 9.042, 16.685], [6.075, 6.565, 23.53], [9.577, 3.754, 23.584], [2.389, 5.172, 19.945], [2.58, 10.445, 22.064], [6.169, 7.294, 15.742], [6.077, 1.316, 23.533], [6.077, 5.195, 22.06], [0.905, 5.541, 17.764], [8.253, 2.755, 17.999], [1.218, 1.568, 15.714], [1.163, 6.743, 19.426], [7.827, 9.332, 21.773], [6.077, 10.445, 22.063], [9.578, 9.003, 23.584], [6.078, 3.757, 23.587], [7.679, 1.182, 19.201], [4.325, 6.606, 21.574], [9.248, 7.718, 12.918], [9.735, 1.559, 15.678], [4.013, 10.434, 17.522], [5.787, 2.364, 18.892], [4.327, 4.08, 21.773], [4.327, 7.857, 23.16], [4.667, 0.904, 14.391], [9.941, 5.573, 19.955], [7.828, 2.61, 23.161], [9.778, 9.463, 17.906], [7.474, 6.965, 19.398], [4.327, 9.33, 21.774], [2.907, 2.356, 19.186], [2.4, 4.04, 18.208], [4.326, 0.856, 19.275], [9.579, 10.445, 22.061], [0.831, 9.331, 21.774], [2.578, 5.195, 22.06], [7.827, 4.081, 21.772], [4.16, 4.677, 17.518], [7.709, 4.971, 19.091], [9.646, 0.396, 19.758], [8.027, 0.015, 17.666], [9.6, 8.718, 16.095], [9.577, 1.313, 23.533], [0.826, 6.606, 21.576], [6.677, 9.178, 15.387], [4.294, 3.992, 15.321], [6.634, 6.754, 17.537], [7.174, 1.661, 14.515], [1.442, 2.482, 13.968], [4.896, 5.997, 14.841], [3.24, 7.45, 19.24], [10.381, 6.548, 15.814], [1.783, 7.519, 15.487], [2.147, 10.368, 15.15], [8.782, 10.278, 13.027], [8.423, 10.336, 15.035], [9.108, 4.925, 16.579], [8.364, 5.318, 12.143], [8.227, 3.129, 15.769], [3.31, 7.096, 14.036], [3.199, 0.158, 13.236], [5.093, 10.195, 15.854], [4.197, 4.379, 11.827], [9.1, 8.012, 19.062]]}, "structure_after_r2SCAN": {"cell_angstrom": [10.5, 10.5, 29.0], "elements": "O O O O Si O O Si O O O Si O O Si O O Si O O O O O O O O O O Si O Si O Si O O Si O Si O O O O Si O Si O O Si O O Si Si Si O O Si O O O O O Si Si O Si Si O Si Si Si O O O O O O O O O O Hf Hf Hf Hf Hf O Hf O O Hf Hf O O O O O O O O Hf O O O Hf Hf O Hf O O Hf Hf O Hf O O Hf O O O O O O Hf O O Hf Hf Hf O O Hf Hf Hf O Hf O O O O O O O O O Yb O O O O O Yb O O O Yb O O Yb Yb Mg Mg Yb O", "tags": "0100001010110000100011001011011001110111011010101010100011111110001101102121212122212111221212222211221212211112222121111221121121112222111112211111111111111111111", "positions_angstrom": [[1.927, 1.31, 7.804], [3.784, 8.778, 12.597], [3.949, 4.829, 6.033], [0.362, 1.265, 5.683], [1.901, 1.433, 6.171], [4.692, 8.739, 5.548], [2.776, 4.664, 13.571], [2.369, 4.428, 6.162], [0.272, 4.757, 14.518], [0.579, 6.617, 7.606], [0.504, 9.275, 11.855], [4.607, 6.884, 19.689], [9.398, 4.539, 7.384], [5.057, 4.369, 8.233], [8.849, 8.543, 6.228], [2.846, 0.21, 5.656], [6.088, 0.998, 11.998], [0.757, 1.27, 8.92], [10.086, 7.746, 5.507], [2.122, 8.178, 6.028], [7.783, 6.447, 14.584], [6.824, 7.068, 12.032], [7.41, 8.107, 5.595], [7.438, 3.297, 8.609], [5.236, 2.652, 10.206], [5.612, 6.641, 6.842], [4.941, 8.119, 9.943], [2.49, 8.248, 10.399], [5.364, 5.053, 6.802], [5.492, 5.465, 19.586], [5.839, 1.657, 13.476], [6.166, 9.104, 7.667], [8.04, 3.655, 7.132], [0.587, 4.078, 12.063], [0.187, 4.939, 9.699], [9.014, 7.949, 9.402], [9.86, 1.13, 8.116], [1.255, 3.962, 13.522], [5.257, 3.188, 13.305], [0.652, 2.408, 10.012], [2.357, 2.89, 5.609], [8.602, 9.014, 10.59], [7.369, 5.946, 10.938], [6.804, 4.389, 6.321], [1.09, 3.872, 10.555], [1.598, 4.3, 7.618], [4.185, 8.257, 15.67], [5.981, 8.136, 6.359], [3.522, 1.08, 11.495], [1.528, 5.65, 5.408], [4.95, 1.112, 10.813], [9.491, 1.085, 6.528], [6.046, 3.711, 9.316], [8.904, 10.156, 6.077], [3.611, 9.394, 7.854], [0.962, 7.053, 6.089], [2.658, 4.073, 10.468], [0.086, 7.809, 9.732], [8.121, 6.588, 9.667], [1.022, 10.319, 9.576], [6.228, 4.888, 10.476], [9.383, 9.111, 12.066], [3.864, 7.933, 11.184], [8.875, 8.168, 7.802], [4.966, 9.235, 8.746], [0.256, 5.11, 8.122], [3.922, 6.437, 11.792], [8.091, 6.619, 13.031], [3.306, 9.262, 6.255], [1.062, 8.938, 10.36], [5.217, 0.133, 9.553], [8.444, 2.309, 6.308], [2.6, 6.497, 23.289], [2.601, 10.417, 19.767], [2.596, 1.248, 23.292], [2.417, 2.946, 16.222], [6.098, 8.937, 23.348], [6.133, 0.062, 19.716], [4.345, 1.287, 21.338], [5.842, 7.922, 19.644], [9.599, 5.126, 21.818], [4.348, 2.54, 22.922], [0.849, 7.789, 22.919], [6.108, 4.146, 17.934], [7.847, 7.79, 22.919], [1.058, 8.229, 17.938], [9.542, 4.289, 18.218], [0.989, 0.237, 17.4], [7.847, 1.29, 21.337], [0.848, 2.539, 22.92], [1.108, 1.181, 19.224], [2.599, 8.938, 23.351], [0.519, 2.92, 18.448], [0.85, 4.011, 21.531], [0.844, 1.288, 21.336], [2.599, 3.688, 23.349], [9.597, 6.494, 23.29], [7.845, 6.539, 21.335], [6.313, 3.745, 16.016], [2.446, 8.967, 16.537], [6.096, 6.496, 23.289], [9.598, 3.685, 23.343], [2.42, 5.091, 19.731], [2.601, 10.376, 21.823], [6.127, 7.199, 15.598], [6.098, 1.247, 23.292], [6.098, 5.126, 21.818], [0.921, 5.458, 17.568], [8.262, 2.706, 17.768], [1.212, 1.48, 15.558], [1.186, 6.64, 19.209], [7.848, 9.262, 21.532], [6.098, 10.376, 21.822], [9.599, 8.934, 23.343], [6.099, 3.688, 23.346], [7.678, 1.14, 18.961], [4.346, 6.537, 21.332], [9.324, 7.641, 12.852], [9.746, 1.56, 15.517], [3.992, 10.364, 17.346], [5.809, 2.282, 18.627], [4.348, 4.01, 21.532], [4.348, 7.788, 22.92], [4.662, 0.86, 14.293], [9.961, 5.5, 19.751], [7.849, 2.54, 22.92], [9.781, 9.386, 17.768], [7.459, 6.844, 19.189], [4.348, 9.26, 21.533], [2.912, 2.276, 18.978], [2.405, 3.95, 18.008], [4.348, 0.809, 19.065], [9.6, 10.376, 21.82], [0.852, 9.262, 21.533], [2.599, 5.125, 21.819], [7.848, 4.012, 21.53], [4.186, 4.537, 17.345], [7.726, 4.86, 18.95], [9.662, 0.306, 19.546], [8.056, -0.026, 17.447], [9.621, 8.695, 15.947], [9.598, 1.244, 23.292], [0.847, 6.537, 21.335], [6.659, 9.078, 15.283], [4.304, 3.909, 15.183], [6.564, 6.546, 17.355], [7.178, 1.625, 14.405], [1.48, 2.363, 13.806], [4.894, 5.912, 14.669], [3.254, 7.342, 18.974], [10.34, 6.502, 15.666], [1.74, 7.452, 15.348], [2.152, 10.287, 14.999], [8.805, 10.213, 13.011], [8.376, 10.31, 15.005], [9.046, 4.965, 16.485], [8.351, 5.271, 12.091], [8.31, 3.189, 15.478], [3.285, 7.034, 13.933], [3.161, 0.125, 13.147], [5.056, 10.081, 15.694], [4.179, 4.346, 11.754], [9.044, 7.907, 18.812]]}, "run_times": ["melt and quench of 2 cells with the learned potential PET-MAD, 64 runs (163 atoms): 2,110 to 5,695 s each on 4 vCPUs (AMD EPYC, Intel Xeon).", "r²SCAN relaxation in VASP, 128 runs (163 atoms): 940 to 15,876 s each on 16 vCPUs (AMD EPYC, Intel Xeon).", "HSE06 single point in VASP, 4 runs (163 atoms): 1,570 to 2,206 s each on 16 vCPUs (AMD EPYC)."]}